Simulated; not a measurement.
{"formula": "SnS", "space_group": "Cmcm", "property": "vacancy", "of": {"defect": "S vacancy", "charge": 0}, "method": {"name": "r²SCAN+rVV10 supercell, relaxed in a fixed cell", "program": "dft", "known_error": "In 25 pure metals the vacancy's energy was 0.3 eV from the measured one on average and up to 1.1 eV off, and five vacancies other than O's in compounds with a gap were 0.2 to 1.1 eV too low; no alloy or metallic compound was checked, and of magnetic compounds only two oxides, whose O vacancies were 0.3 and 0.9 eV too high."}, "notes": ["It is in a supercell of 60 atoms that repeats every 11.6 Å.", "In the compound the chemical potential of S is at most its element's, and wherever it is lower, the vacancy costs less by as much.", "Only the neutral defect was calculated, though in a crystal with a gap a charged one may cost less.", "The values leave out spin–orbit coupling.", "The remaining notes are on the crystal's structure and ground state.", "A real form can lie above another if it is made at high pressure or temperature. DFT can also misrank two forms, as r²SCAN puts rutile above anatase, and hcp Co above bcc."], "caution": "Some of these results are doubtful; see the notes after them.", "values": {"formation_energy_with_its_atom_put_in_its_element_eV": 2.31, "element_as": "orthorhombic S₈ (space group Fddd)", "change_of_net_moment_muB": 0.0}, "structure": {"cell": {"a": 4.062, "b": 11.565, "c": 4.063}, "sites": [["Sn", "4c", 0, 0.1251, 0.25], ["S", "4c", 0, 0.3476, 0.25]], "relaxed_in": "r²SCAN+rVV10", "starting_structure": "a calculated one from the Materials Project"}, "ground_state": {"method": "r²SCAN+rVV10", "program": "dft", "energy_above_hull_meV_per_atom": 23, "magnetic_order": "none"}, "notes_on_the_results": {"notes": ["Another defect let the crystal relax to a form that is 8 meV per atom lower, so the crystal is unstable at 0 K, and these numbers are for the undistorted form.", "With no atom moved, it would take 2.66 eV in a run without spin, and perhaps far less with spin.", "Relaxing moves the nearest atoms: 5 Sn by 0.08 to 0.32 Å inwards.", "The crystal's gap in r²SCAN+rVV10 is 0.30 eV, and the vacancy leaves no level deep in it, and no free electrons or holes. Its filled levels lie in the valence band or near it, so any electrons that it frees lie that low, which doesn't rule out a deep donor.", "The vacancy is set against the supercell relaxed without it, which lies 0.04 eV under the undistorted crystal. A learned potential (PET-OMat) gave DFT its first guess. It finds the crystal itself ready to distort, as DFT does, so it didn't look for other minima, and one may be lower. From the undistorted crystal, DFT reached the same energy.", "The remaining notes are on the crystal's structure and ground state.", "The crystal lies 23 meV per atom above another structure of this formula, a measured one (COD 8104281) in space group Pnma.", "In r²SCAN+rVV10, a gap as narrow as this crystal's is often half the real one, or less."]}, "run_times": {"this_property": ["The learned potential PET-OMat, relaxations of a supercell with a vacancy (59 atoms, 1 defect position): 27 s on 16 vCPUs (Intel Xeon).", "r²SCAN+rVV10 relaxation in a fixed cell, 3 runs (8 k-points): from 49 s (60 atoms, 6 steps) to 79 s (59 atoms, 8 steps) on 16 vCPUs (AMD EPYC), summing to 3.2 min.", "r²SCAN+rVV10 single point, 7 runs: from 22 s (59 atoms, 8 k-points) to 53 s (60 atoms, 36 k-points) on 16 vCPUs (AMD EPYC), summing to 5.2 min.", "r²SCAN+rVV10 single point, 2 runs (4 atoms): 5 s (120 k-points) and 11 s (540 k-points) on 4 vCPUs (AMD EPYC).", "Together these used 2.4 vCPU-hours.", "Its runs, timed or not, include those on the perfect crystal, but not any shared ones behind its element's energy."]}}